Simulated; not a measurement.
{"formula": "Ni20Zn3P6", "space_group": "Fm-3m", "property": "electric field gradients and quadrupole couplings", "method": {"name": "r²SCAN", "program": "our DFT code", "known_error": "In our tests on 74 crystals, 83 quadrupole couplings of various elements lay typically 10% from the measured ones, and within 25% four times in five, though small ones can be far off."}, "notes": ["The gradients are for atoms at rest. Vzz is the tensor's principal value of largest size. A coupling is the size of eQVzz/h, for the isotope's tabulated quadrupole moment Q (Stone, IAEA, INDC(NDS)-0833, 2021). A site's number counts its element's sites in the structure's order."], "caution": "Some of these results are doubtful; see the notes after them.", "structure": {"cell": {"a": 10.928}, "sites": [["Ni", "32f", 0.3811, 0.3811, 0.3811], ["Ni", "48h", 0, 0.1734, 0.1734], ["Zn", "4a", 0, 0, 0], ["Zn", "8c", 0.25, 0.25, 0.25], ["P", "24e", 0.2673, 0, 0]], "relaxed_in": "r²SCAN", "starting_structure": "a calculated one from the Alexandria database"}, "values": {"sites": {"Ni1": {"Vzz_1e21_V_per_m2": -2.89, "asymmetry": 0.0, "Vzz_axis": "along ⟨111⟩ (towards a neighbouring Zn)", "isotope": "61Ni", "quadrupole_coupling_size_MHz": 11.3, "highest_NQR_line_MHz": 5.67}, "Ni2": {"Vzz_1e21_V_per_m2": 4.22, "asymmetry": 0.58, "Vzz_axis": "along ⟨110⟩", "isotope": "61Ni", "quadrupole_coupling_size_MHz": 16.5, "highest_NQR_line_MHz": 8.72}, "Zn1": {"Vzz_1e21_V_per_m2": 0.0}, "Zn2": {"Vzz_1e21_V_per_m2": 0.0}, "P": {"Vzz_1e21_V_per_m2": 1.94, "asymmetry": 0.0}}}, "ground_state": {"method": "r²SCAN", "program": "our DFT code", "energy_above_hull_meV_per_atom": 21, "magnetic_order": "none"}, "notes_on_the_results": {"notes": ["By Löwdin's projections, Ni1's d orbitals hold 8.93 electrons, and dxy + dx²−y² − (dxz + dyz)/2 − dz² is −0.20, with z along the axis of Vzz; Ni2's d orbitals hold 8.96 electrons, and dxy + dx²−y² − (dxz + dyz)/2 − dz² is +0.23, with z along the axis of Vzz. These counts move charge from anions to cations, so they compare only between sites with like neighbours, and to about 0.03 electron. A positive imbalance makes Vzz more positive, but uneven p orbitals, which aren't counted, often outweigh it.", "The gradient at Ni1 and Ni2 is less sure than the known error says. In our repeats of gradients over 0.3 × 10²¹ V/m² that passed our other checks, our DFT code's and VASP's sizes differed by over a quarter at 17 of 48 sites of Ni and 12 of 44 of Ir, against 4% of all others.", "At P, a coarser mesh of k-points may change the gradient by up to a quarter, or by 0.04 × 10²¹ V/m² where it is small."]}, "run_times": {"this_property": ["Our DFT code, r²SCAN single point with electric field gradients (29 atoms, 7×7×7 k-mesh): 29 s on 16 vCPUs (Intel Xeon).", "Our DFT code, r²SCAN single point with electric field gradients (29 atoms, 6×6×6 k-mesh): 49 s on 4 vCPUs (Intel Xeon).", "Our DFT code, r²SCAN single point (29 atoms, 7×7×7 k-mesh): 34 s on 16 vCPUs (Intel Xeon).", "Together these used 20 vCPU-minutes."]}}